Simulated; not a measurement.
{"formula": "K2CoF5", "space_group": "Pmmm", "property": "effective masses", "method": {"name": "r²SCAN+U without spin–orbit coupling or phonons, as the bare bands' conductivity masses, averaged over each edge's carriers at 300 K", "program": "The DFT code and BoltzTraP2 26.3.1"}, "notes": ["A carrier's mass is the harmonic mean over directions.", "The distance to the next band is the least at one k-point, among the states within 0.1 eV of the edge.", "The moments are held in their order, which a real crystal may have lost at 300 K. Another order, even of nearly the same energy, can halve or double a heavy mass.", "Values are capped at 50 mₑ. A heavier mass is only rough, and the interpolation's noise can make it far too light.", "These masses can depend strongly on the U, and with the same U two codes differed by a quarter in one of our tests. Real carriers in such a crystal may hop as small polarons, which are left out.", "The remaining notes are on the crystal's structure and ground state.", "In our tests on five chlorides and bromides, the gap in r²SCAN with a U was up to 1.5 eV too narrow. We have tested no fluoride, whose gap may be several eV too narrow.", "r²SCAN+U can choose the wrong magnetic order, or give one to a crystal that really has none.", "With a U, an order of the d orbitals can distort a crystal far more than it really does."], "caution": "Some of these results are doubtful; see the notes after them.", "structure": {"cell": {"a": 3.887, "b": 5.837, "c": 5.928}, "sites": [["K", "1a", 0, 0, 0], ["K", "1g", 0, 0.5, 0.5], ["Co", "1d", 0.5, 0, 0.5], ["F", "1c", 0, 0, 0.5], ["F", "4v", 0.5, 0.2252, 0.2717]], "relaxed_in": "r²SCAN+U (U = 2.3 eV on Co)", "starting_structure": "a calculated one, made by putting other elements into a structure from the Materials Project or the Crystallography Open Database and relaxing it with the learned potential PET-OMat"}, "values": {"electron_mass_mₑ": "over 50", "electron_masses_by_direction_mₑ": {"along a": 29, "along c": "over 50", "along b": "over 50"}, "electron_density_of_states_mass_mₑ": 32, "effective_density_of_conduction_states_at_300_K_per_cm3": 4.6e+21, "distance_to_the_next_conduction_band_of_its_spin_eV": 0.03, "hole_mass_mₑ": "over 50", "hole_masses_by_direction_mₑ": {"along c": 35, "along b": 35, "along a": "over 50"}, "hole_density_of_states_mass_mₑ": 24, "effective_density_of_valence_states_at_300_K_per_cm3": 3e+21, "distance_to_the_next_valence_band_of_its_spin_eV": 0.21}, "ground_state": {"method": "r²SCAN+U", "program": "dft", "energy_above_hull_meV_per_atom": 27, "magnetic_order": "antiferromagnetic"}, "notes_on_the_results": {"notes": ["Electrons: 29.2 mₑ along a, 570 along c and 1600 along b, with a harmonic mean of 82. Their density-of-states mass, with all bands and valleys, is 32.4 mₑ. At the edge's own wavevector, the next band of its spin lies 0.06 eV higher. Among the states within 0.1 eV of the edge, that vertical distance falls to about 0.03 eV.", "Holes: 35.2 mₑ along c, 35.4 along b and 38000 along a, with a harmonic mean of 53. Their density-of-states mass, with all bands and valleys, is 24.0 mₑ. At the edge's own wavevector, the next band of its spin lies 0.30 eV lower. Among the states within 0.1 eV of the edge, that vertical distance falls to about 0.21 eV.", "The gap of these bands, 2.40 eV, is well under HSE06's, 4.06, but HSE06 can overstate the gaps of such compounds, so either may be the nearer.", "The magnetic cell is twice as large as the crystal's primitive cell. That folds the bands, so the next band can be the same one, brought from another wavevector.", "The remaining notes are on the crystal's structure and ground state.", "The crystal's structure is within 0.1 Å of space group P4/mmm.", "The crystal's relaxation began in space group P4/mmm with 8 atoms in the primitive cell, and didn't keep that symmetry.", "The crystal lies 27 meV per atom above another structure of this formula, one built by analogy with a form of K₂FeF₅, in space group C2/m."], "on_the_method": {"known_error": "We have no test on magnets or on bands as narrow as its electrons' and holes', whose masses depend strongly on the functional and the U, and whose real carriers often hop as small polarons."}}, "run_times": {"this_property": ["r²SCAN+U single point with band energies, 5 runs (16 atoms, 192 k-points, spin-polarised): from 15 s (bands at 1 k-point) to 65 s (bands at 320 k-points) on 16 vCPUs (Intel Xeon), summing to 3.2 min.", "BoltzTraP2, band interpolation and Boltzmann transport (16 atoms, 8 bands, 46 irreducible k-points): 7 s on 4 vCPUs (AMD EPYC).", "Together these used 51 vCPU-minutes."]}}